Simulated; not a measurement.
{"step": "Al(CH3)2ClF* + RuF4* → Ru(CH3)F4* + Al(CH3)ClF*", "face": "RuAl(100)", "about": "Part of a network of reactions for the thermal atomic layer deposition of RuAl on itself. The slab was cut from the crystal at rev-vdW-DF2's lattice (a = 2.993 Å), and is 8.8 Å thick, with its lowest 57% of atoms held and Al outermost. In rev-vdW-DF2 it had the lowest surface energy of 8 endings of 5 low-index faces that aren't polar, each in its smallest cell, at chemical potentials midway between those of the film's equilibria with its two neighbouring solids. In rev-vdW-DF2's tests of this slab with Cl, CO and an adatom, a finer k-mesh than the energies' moved an energy of adsorption by up to 0.02 eV (0.9%), a wider cell (where the site was the same) by 0.02 eV (0.9%), and more held layers by 0.02 eV (1.2%), where the percentages are of those energies' mean size.", "method": "Plane-wave PAW DFT in our DFT code. rev-vdW-DF2 made the structures and vibrations, from starts that learned potentials proposed, and r²SCAN+rVV10, optB88-vdW and RPBE are single points on those structures. optB88-vdW is close kin to rev-vdW-DF2, so their agreement shows little, and RPBE has no dispersion, so it binds large fragments too weakly. A star marks what is adsorbed. Each fragment is alone in its cell on a clean face, where a film that grows is crowded and rough. Energies are electronic, with no zero-point energy unless they say so. The slab is Al72Ru54, with its lowest 72 atoms held, in a cell of 1.61 nm² by 27.5 Å, with a dipole correction. Its k-mesh is 2×2 shifted for structures and 3×3 for energies, which are extrapolated from a Gaussian smearing of 0.2 eV. Each energy had a search for lower electronic states. rev-vdW-DF2's also tested for a magnet, and the other methods have spin only where it found one. Wavenumbers are with the slab held still, so by the reduced mass the stretch of a bond to one of its atoms is too low, by up to about half where that atom is much the lighter. Reactants and products are each at their lowest found, and apart, from runs that aren't among those timed here. Atoms count as bonded within 1.22 times the sum of their covalent radii plus 0.1 Å, and hollows of different stacking aren't told apart.", "search": "The learned potential PET-MAD began 18 scans and 40 guesses with the bonds half made, and refined the lowest, which it also tried at 24 other places. Another learned potential climbed from 32 copies of the lowest tops. DFT tried 1 of the lowest paths, and a lower one may exist. Moves between sites and conformers are taken to be faster than the step. One calculator jumped between all these structures, which is the likely cause of any warning on its trajectory's energy.", "known_errors": ["Against 15 barriers of small molecules on Ru, Rh, Ir and NiAl, derived from measurements (three are those of functionals that match molecular beams, one of them RPBE), the mean absolute error was 0.41 eV (46% of the mean size) in rev-vdW-DF2, 0.50 (55%) in r²SCAN+rVV10, 0.35 (39%) in optB88-vdW and 0.16 (18%) in RPBE. On average rev-vdW-DF2 put the 7 from the gas 0.56 eV (77%) too low, the 5 splittings on the surface 0.29 eV (31%) too low and the 3 recombinations 0.28 eV (22%) too high. In rev-vdW-DF2, 29 differences between them of over 0.2 eV (0.87 on average) were 58% off, and 86% had the right sign. So rev-vdW-DF2 missed our pass mark (0.2 eV and 25%, with differences under 50% off and 85% right in sign). RPBE met it. Trends between faces are barely tested. No measured case had a halogen, a precursor or a large ligand, or was on Mo or a silicide.", "In all 26 whole reactions that were checked against tabulated enthalpies (of metal halides, carbonyls and RuO₄), all four methods put the way from the gaseous precursor to the film too far uphill, by a mean 1.6 to 1.9 eV a molecule (47% to 57% of the mean size). Their spread doesn't show this error, and how it's shared among the steps is unknown.", "A random 162 steps were searched again on PET-MAD alone, about three times as hard and from another seed. In rev-vdW-DF2 its top was over 0.1 eV lower (about 14% of a typical barrier) in 24, and that much higher in 11. Only 10 of the lower ones were converged saddles that lead to the products, and those were at most 0.5 eV lower.", "As a test of the program alone, VASP made r²SCAN+rVV10 single points on the same structures for 1099 steps of smaller fragments without spin. Its barriers differed from our DFT code's by a mean 0.004 eV (0.6% of their mean size), and by at most 0.03."], "outcome": "The top is a saddle that was converged on DFT's forces, with a negative curvature along its mode. DFT relaxations from its two sides gave the structures before and after it. Those could stop at 0.05 eV/Å, so either may be a shelf and no true minimum.", "top_above_the_reactants_eV": {"rev-vdW-DF2": 0.94, "r²SCAN+rVV10": 0.85, "optB88-vdW": 0.99, "RPBE": 1.39, "range": "0.54 eV, 52% of their mean size (0.14 eV without RPBE)"}, "reaction_energy_eV": {"rev-vdW-DF2": 0.17, "r²SCAN+rVV10": 0.15, "optB88-vdW": 0.25, "RPBE": 0.31, "range": "0.16 eV, 73% of their mean size (0.10 eV without RPBE)", "signs": "agree"}, "rates": {"about": "By transition-state theory, at kT/h over the highest in free energy of the top and the two sides, with no tunnelling, diffusion or count of equivalent paths. Where two fragments meet, a constant is per site, and is to be multiplied by both coverages. The adsorbate's atoms vibrate harmonically on a rigid slab, with imaginary modes and those under 50 cm⁻¹ raised to that, which understates the entropy of what is loosely bound.", "°C": [200, 300, 400], "forward": {"rev-vdW-DF2_zero_point_change_to_the_top_eV": 0.0, "rev-vdW-DF2_prefactor_over_the_top_at_300_°C_per_s": "9.3e+10", "log10_rate_constant_per_s": {"rev-vdW-DF2": [1.0, 2.7, 4.0], "r²SCAN+rVV10": [2.0, 3.5, 4.6], "optB88-vdW": [0.5, 2.3, 3.6], "RPBE": [-3.8, -1.3, 0.6], "range": [5.8, 4.8, 4.0], "range_without_RPBE": [1.5, 1.2, 1.0]}}, "backward": {"rev-vdW-DF2_zero_point_change_to_the_top_eV": -0.02, "rev-vdW-DF2_prefactor_over_the_top_at_300_°C_per_s": "9.2e+11", "log10_rate_constant_per_s": {"rev-vdW-DF2": [3.9, 5.3, 6.3], "r²SCAN+rVV10": [4.7, 6.0, 6.9], "optB88-vdW": [4.3, 5.6, 6.6], "RPBE": [0.6, 2.6, 4.0], "range": [4.1, 3.4, 2.9], "range_without_RPBE": [0.8, 0.7, 0.6]}}}, "in_rev-vdW-DF2": {"apart": {"Al(CH3)2ClF*": "Cl to 1 Al; F to 1 Al", "RuF4*": "Ru to 4 Al and 1 Ru; F to 1 Al (×4)", "Al(CH3)ClF*": "Al to 4 Al and 1 Ru; Cl to 1 Al; F to 1 Al", "Ru(CH3)F4*": "Ru to 4 Al; F to 1 Al (×4)"}, "along_the_path": {"before": {"eV_against_the_top_on_the_structures_mesh": -0.88, "parting_Al1–C6_Å": 1.95, "forming_C6–Ru12_Å": 4.66, "bonded": "Cl to 1 Al; F to 1 Al (×5); Ru to 4 Al and 1 Ru"}, "top": {"eV_against_the_top_on_the_structures_mesh": 0.0, "parting_Al1–C6_Å": 2.28, "forming_C6–Ru12_Å": 2.27, "bonded": "Cl to 1 Al; F to 1 Al (×5); Ru to 4 Al and 1 Ru"}, "after": {"eV_against_the_top_on_the_structures_mesh": -0.64, "parting_Al1–C6_Å": 3.82, "forming_C6–Ru12_Å": 2.06, "bonded": "Cl to 1 Al; F to 1 Al (×4); Ru to 4 Al"}}, "at_the_top": {"bonds_to_the_slab_Å": {"Cl10–Al(s)": [2.46], "F11–Al(s)": [1.82], "Ru12–Al(s)": [2.65, 2.66, 2.89, 2.92], "Ru12–Ru(s)": [3.14], "F13–Al(s)": [1.98], "F14–Al(s)": [1.81], "F15–Al(s)": [1.8], "F16–Al(s)": [1.79]}, "own_bonds_Å": {"Al1–C2": 1.95, "Al1–C6": 2.28, "Al1–Cl10": 2.38, "Al1–F11": 1.94, "Al1–Ru12": 2.88, "C6–Ru12": 2.27, "Al1–F13": 1.9, "Ru12–F13": 2.19, "Ru12–F14": 2.13, "Ru12–F15": 2.11, "Ru12–F16": 2.1}, "bader_charge_e": -3.47, "bader_charges_e": {"Al1": 2.37, "C2": -0.68, "C6": -0.55, "Cl10": -0.85, "F11": -0.95, "Ru12": 0.5, "F13": -0.89, "F14": -0.83, "F15": -0.82, "F16": -0.81}, "work_function_eV": {"clean": 3.39, "with_it": 4.18}, "d_band_centre_of_the_bonded_atoms_when_clean_eV": -1.23, "largest_move_of_a_slab_atom_Å": 0.19, "wavenumbers_cm-1": "202i 63 69 76 97 103 114 123 140 146 153 165 183 186 218 229 234 240 255 273 296 327 345 364 379 388 393 421 428 443 454 519 633 656 679 712 1152 1190 1379 1396 1409 1413 2902 2931 2951 3001 3012 3023", "structure_Å": "Al1 0.00 0.00 3.09; C2 -0.11 -1.08 4.71; H3 -1.15 -1.42 4.88; H4 0.19 -0.53 5.61; H5 0.51 -1.98 4.63; C6 -0.81 1.89 4.06; H7 -1.48 1.34 4.73; H8 -1.13 2.95 4.10; H9 0.21 1.93 4.50; Cl10 2.29 0.46 2.60; F11 0.34 -1.51 1.93; Ru12 -1.34 2.25 1.89; F13 -1.55 0.08 1.99; F14 -3.46 2.19 1.97; F15 -1.41 4.36 1.93; F16 0.70 2.73 1.82; Al(s) 2.62 0.38 0.16; Al(s) 0.52 -1.73 0.13; Ru(s) -1.58 2.50 -1.23; Al(s) -3.66 2.44 0.18; Al(s) -1.55 4.59 0.15; Al(s) 0.57 2.48 0.05; Al(s) -1.55 0.37 0.04"}}, "notes": ["Whatever has over nine atoms other than H is in a wider cell than the rest. Each energy is taken against its own cell's clean slab."], "run_times": ["a search for a fragment's poses with the learned potential PET-MAD (137 atoms): 596 s on 16 vCPUs (AMD EPYC).", "a search for a step's saddles with the learned potential PET-MAD (142 atoms): 2,612 s on 16 vCPUs (AMD EPYC).", "rev-vdW-DF2 search for a saddle and its ends in our DFT code, with the learned potential PET-MAD choosing the steps (142 atoms): 1,090 s on 16 vCPUs (AMD EPYC).", "rev-vdW-DF2 relaxation of a slab in our DFT code (126 atoms): 84 s on 16 vCPUs (AMD EPYC).", "rev-vdW-DF2 single point on a slab in our DFT code, with a search for lower electronic states, 3 runs (126 to 142 atoms): 52 to 442 s each on 16 vCPUs (AMD EPYC).", "r²SCAN+rVV10 single point on a slab in our DFT code, with a search for lower electronic states, 2 runs (126 to 142 atoms): 325 to 602 s each on 16 vCPUs (AMD EPYC, Intel Xeon).", "optB88-vdW single point on a slab in our DFT code, with a search for lower electronic states, 2 runs (126 to 142 atoms): 91 to 128 s each on 16 vCPUs (AMD EPYC, Intel Xeon).", "RPBE single point on a slab in our DFT code, with a search for lower electronic states, 2 runs (126 to 142 atoms): 63 to 78 s each on 16 vCPUs (AMD EPYC).", "searches for saddles and their ends with a learned potential, and not DFT (142 atoms): 30 s on one shared H100.", "rev-vdW-DF2 force constants of an adsorbate by finite differences in our DFT code, 3 runs (142 atoms): 763 to 1,222 s each on 16 vCPUs (AMD EPYC)."]}